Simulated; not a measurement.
{"formula": "NbMnNiIr", "space_group": "Pmmm", "property": "relaxed structure and formation energy", "method": {"name": "r²SCAN", "program": "dft", "known_error": "On magnetic metals in our tests, it missed measured formation enthalpies by 0.08 eV per atom and volumes by 2% on average. Its competing phases and elements may have used any of our builds. Put on one zero, their energies agreed within 0.13 meV per atom in nine of ten, but about one magnetic run in fifty ended in another state."}, "notes": ["A learned potential took the relaxation's first steps, and DFT finished it. No distortion of lower symmetry was looked for, except any that an order of spins or orbitals brings, so the crystal may be unstable against one.", "The values with spin–orbit coupling rest on a further run, with no atom moved and the spins started along c. All the others leave it out.", "The hull is built from a list of measured and predicted phases of these elements, in the same method. Most of those were relaxed by a learned potential and then loosely by DFT, which in a few left the potential's cell as it was.", "In our tests the cohesive energies of 22 transition metals missed by 0.4 eV per atom on average, and a compound carries its elements' errors in proportion.", "The states at the Fermi level are averaged over about 0.1 eV.", "Our list of phases has no other structure of this formula, so none was compared.", "r²SCAN can give a metal moments that are too large, or that the real one lacks, and can choose the wrong order."], "values": {"formation_energy_eV_per_atom": -0.366, "energy_above_hull_meV_per_atom": 75, "cohesive_energy_eV_per_atom": 5.73, "band_gap_eV": 0.0, "states_at_fermi_level_per_eV_per_atom": 0.6, "unenhanced_sommerfeld_coefficient_mJ_per_K2_per_mol_of_atoms": 1.4, "density_g_per_cm3": 11.98, "volume_Å3_per_atom": 13.82, "magnetic_order": "ferromagnetic", "kind_of_order_is_decided_in_this_method": true, "net_moment_μB_per_formula_unit": 2.79, "formation_energy_with_spin_orbit_eV_per_atom": -0.364, "band_gap_with_spin_orbit_eV": 0.0, "states_at_fermi_level_with_spin_orbit_per_eV_per_atom": 0.6, "dimensions_of_bonding": 3, "is_polar": false, "nearest_neighbours_Å": {"Mn–Ni": 2.67, "Nb–Ir": 2.67}, "neighbours": {"Nb": "4 Ir at 2.67 Å, 4 Ni at 2.70 Å and 4 Mn at 2.72 Å [cuboctahedron]", "Mn": "4 Ni at 2.67 Å, 4 Ir at 2.70 Å and 4 Nb at 2.72 Å [cuboctahedron]", "Ni": "4 Mn at 2.67 Å, 4 Nb at 2.70 Å and 4 Ir at 2.72 Å [cuboctahedron]", "Ir": "4 Nb at 2.67 Å, 4 Mn at 2.70 Å and 4 Ni at 2.72 Å [cuboctahedron]"}, "shortest_distances_of_other_pairs_Å": {"Nb–Nb": 3.74, "Mn–Mn": 3.74, "Ni–Ni": 3.74, "Ir–Ir": 3.74}, "lowest_mixture_of_other_formulas": [{"formula": "NbIr", "space_group": "Cmcm", "share_of_atoms": 0.5, "formation_energy_eV_per_atom": -0.59}, {"formula": "MnNi", "space_group": "Pm-3m", "share_of_atoms": 0.5, "formation_energy_eV_per_atom": -0.292, "structure_is_from": "the Materials Project"}], "energy_above_that_mixture_meV_per_atom": 75}, "structure": {"cell": {"a": 3.807, "b": 3.883, "c": 3.74}, "sites": [["Nb", "1a", 0, 0, 0], ["Mn", "1f", 0.5, 0.5, 0], ["Ni", "1g", 0, 0.5, 0.5], ["Ir", "1d", 0.5, 0, 0.5]], "relaxed_in": "r²SCAN", "before_relaxation": {"source": "a calculated one from the Alexandria database", "space_group": "Pmmm", "cell": {"a": 3.801, "b": 3.805, "c": 3.834}, "sites": [["Nb", "1a", 0, 0, 0], ["Mn", "1f", 0.5, 0.5, 0], ["Ni", "1g", 0, 0.5, 0.5], ["Ir", "1d", 0.5, 0, 0.5]]}}, "notes_on_the_results": {"notes": ["The formation energy is relative to bcc Nb, antiferromagnetic δ-Mn (lower in r²SCAN than its usual form), ferromagnetic fcc Ni and fcc Ir."]}, "run_times": {"relaxation_and_ground_state": ["The learned potential PET-OMat, first guess at the structure, which DFT may not use (4 atoms): 13 s on 4 vCPUs (AMD EPYC).", "r²SCAN single point, 2 runs (4 atoms, spin-polarised): 12 s (150 k-points) and 30 s (784 k-points, light settings) on 4 vCPUs (AMD EPYC).", "r²SCAN relaxation, 5 runs (spin-polarised): from 10 s (4 atoms, 686 k-points, 6 steps) to 31 s (16 atoms, 180 k-points, 5 steps) on 16 vCPUs (AMD EPYC), summing to 90 s.", "r²SCAN single point, 13 runs (spin-polarised, light settings): from 9 s (4 atoms, 800 k-points) to 28 s (8 atoms, 432 k-points) on 4 vCPUs (AMD EPYC), summing to 3.7 min.", "r²SCAN single point, 3 runs (spin-polarised): from 15 s (8 atoms, 800 k-points) to 37 s (16 atoms, 392 k-points) on 16 vCPUs (AMD EPYC), summing to 68 s.", "r²SCAN single point with band energies (4 atoms, 3,744 k-points, bands at 559 k-points, spin-polarised): 11 s on 16 vCPUs (AMD EPYC).", "r²SCAN single point with density of states (4 atoms, 2,662 k-points, spin-polarised): 15 s on 16 vCPUs (AMD EPYC).", "r²SCAN+SOC single point with density of states (4 atoms, 2,662 k-points): 40 s on 16 vCPUs (AMD EPYC).", "Together these used 78 vCPU-minutes."]}}